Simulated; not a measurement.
{"formula": "Na6FeS4", "space_group": "P6_3mc", "property": "effective masses", "method": {"name": "r²SCAN without spin–orbit coupling or phonons, as the bare bands' conductivity masses, averaged over each edge's carriers at 300 K", "program": "The DFT code and BoltzTraP2 26.3.1", "known_error": "We have no test on magnets or on bands as narrow as its electrons' and holes', whose masses depend strongly on the functional, and whose real carriers often hop as small polarons."}, "notes": ["A carrier's mass is the harmonic mean over directions.", "The distance to the next band is the least at one k-point, among the states within 0.1 eV of the edge.", "The masses are averaged over magnetic domains.", "A density-of-states mass is that of one band with both spins which would hold as many carriers.", "The moments are held in their order, which a real crystal may have lost at 300 K. Another order, even of nearly the same energy, can halve or double a heavy mass.", "Coordinates of k are in the reciprocal axes of the conventional cell.", "The remaining notes are on the crystal's structure and ground state.", "r²SCAN can choose the wrong magnetic order, or give one to a crystal that really has none."], "caution": "Some of these results are doubtful; see the notes after them.", "values": {"electron_mass_mₑ": 12, "electron_masses_by_direction_mₑ": {"in the ab plane": 18, "along c": 7.3}, "electron_density_of_states_mass_mₑ": 8.9, "effective_density_of_conduction_states_at_300_K_per_cm3": 6.6e+20, "conduction_bottom_at": "near k = (0.22, 0.22, 0.5)", "distance_to_the_next_conduction_band_of_its_spin_eV": 0.01, "distance_to_the_conduction_bottom_of_the_other_spin_eV": 0.0, "hole_mass_mₑ": 13, "hole_masses_by_direction_mₑ": {"in the ab plane": 34, "along c": 5.7}, "hole_density_of_states_mass_mₑ": 9.2, "effective_density_of_valence_states_at_300_K_per_cm3": 7e+20, "valence_top_at": "near k = (0.2, 0.2, 0)", "distance_to_the_next_valence_band_of_its_spin_eV": 1.47, "distance_to_the_valence_top_of_the_other_spin_eV": 0.01}, "structure": {"cell": {"a": 8.895, "c": 6.883}, "sites": [["Na", "6c", 0.1472, 0.8528, 0], ["Na", "6c", 0.4688, 0.5312, 0.3291], ["Fe", "2b", "1/3", "2/3", 0.7098], ["S", "2b", "1/3", "2/3", 0.0548], ["S", "6c", 0.188, 0.812, 0.6052]], "relaxed_in": "r²SCAN", "starting_structure": "a calculated one from the Materials Project"}, "ground_state": {"method": "r²SCAN", "program": "dft", "energy_above_hull_meV_per_atom": 25, "magnetic_order": "ferrimagnetic"}, "notes_on_the_results": {"notes": ["HSE06 puts the conduction bottom at Γ, so the electrons' masses may differ from these.", "HSE06 puts the valence top at Γ, so the holes' masses may differ from these.", "The gap of these bands, 0.65 eV, is well under HSE06's, 2.43, but HSE06 can overstate the gaps of such compounds, so either may be the nearer.", "The remaining notes are on the crystal's structure and ground state.", "Its opposed Fe moments are equal, as in an antiferromagnet, and it counts as ferrimagnetic only because the cell that was calculated lacks the symmetry that relates their sites in the structure that is given.", "A distortion to a lower symmetry strains the crystal by up to 0.5% and shifts atoms by up to 0.07 Å, which is averaged out in the structure that is given.", "Without a U, the gap in r²SCAN of a compound with moments on an open d shell can be several times too narrow."]}, "run_times": {"this_property": ["r²SCAN single point with band energies, 6 runs (22 atoms, 96 k-points, spin-polarised): from 39 s (bands at 5 k-points) to 2.6 min (bands at 320 k-points) on 16 vCPUs (AMD EPYC), summing to 9.1 min.", "BoltzTraP2, band interpolation and Boltzmann transport (22 atoms, 8 bands, 257 irreducible k-points): 3 s on 4 vCPUs (Intel Xeon).", "Together these used 2.4 vCPU-hours."]}}